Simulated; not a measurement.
{"formula": "CaBe2As2", "space_group": "P-3m1", "property": "infrared spectrum", "method": {"name": "r²SCAN, from the harmonic vibrations at Γ and the Born charges", "program": "dft", "known_error": "In our tests of r²SCAN on 200 measured infrared and Raman lines of 41 crystals, half of the frequencies were within 1.6% and nine in ten within 7%, soft ones worst, but no intensity was compared with a measurement."}, "notes": ["By symmetry, the optical modes are 2A1g + 2Eg, seen in Raman spectra alone; and 2A2u + 2Eu, seen in infrared spectra alone.", "Only a few kinds of bond are examined in naming a mode's motion, so it may also stretch others.", "The lines are at their harmonic, transverse frequencies. Stability away from Γ wasn't calculated. Intensities are areas, averaged over directions and for a mole of the formula as it's written. A relative one has the largest as 100, and is null where symmetry forbids the line. Brackets give the direction of the field that is absorbed. Only the main shares of the kinetic energy are given."], "structure": {"cell": {"a": 3.873, "c": 6.788}, "sites": [["Ca", "1a", 0, 0, 0], ["Be", "2d", "1/3", "2/3", 0.3766], ["As", "2d", "1/3", "2/3", 0.7193]], "relaxed_in": "r²SCAN", "starting_structure": "a calculated one from the Materials Project"}, "values": {"infrared_active_lines": 4, "strongest_line_cm-1": 413, "its_intensity_km_per_mol": 1309, "total_intensity_km_per_mol": 2464, "highest_polar_longitudinal_frequency_cm-1": 501, "lines": [{"frequency_cm-1": 94, "symmetry": "Eg", "relative_intensity": null, "raman_active": true, "kinetic_energy": "As 90%"}, {"frequency_cm-1": 178, "symmetry": "Eu (⊥ c)", "relative_intensity": 19, "raman_active": false, "kinetic_energy": "Ca 81%, As 17%"}, {"frequency_cm-1": 209, "symmetry": "A1g", "relative_intensity": null, "raman_active": true, "kinetic_energy": "As 98%"}, {"frequency_cm-1": 222, "symmetry": "A2u (∥ c)", "relative_intensity": 44, "raman_active": false, "kinetic_energy": "Ca 76%, As 23%"}, {"frequency_cm-1": 384, "symmetry": "A1g", "relative_intensity": null, "raman_active": true, "kinetic_energy": "Be 98%", "motion": "stretches Be–As"}, {"frequency_cm-1": 413, "symmetry": "Eu (⊥ c)", "relative_intensity": 100, "raman_active": false, "kinetic_energy": "Be 89%", "motion": "stretches Be–As"}, {"frequency_cm-1": 429, "symmetry": "Eg", "relative_intensity": null, "raman_active": true, "kinetic_energy": "Be 90%", "motion": "stretches Be–As"}, {"frequency_cm-1": 476, "symmetry": "A2u (∥ c)", "relative_intensity": 25, "raman_active": false, "kinetic_energy": "Be 90%", "motion": "stretches Be–As"}]}, "ground_state": {"method": "r²SCAN", "program": "dft", "energy_above_hull_meV_per_atom": 0, "magnetic_order": "none"}, "notes_on_the_results": {"notes": ["The Born charges, as means over directions and each element's atoms, are 2.54 for Ca, 1.46 for Be and −2.73 for As. A line's dipole needn't follow from the mean Born charges, since their principal values run from 2.11 to 3.40 for Ca.", "The remaining notes are on the crystal's structure and ground state.", "At its size, the gap in r²SCAN is typically 20 to 40% too narrow, by our tests, and can be under half the real one."]}, "run_times": {"this_property": ["r²SCAN DFPT Γ-point phonons, permittivity and Born charges with their ground state (5 atoms, 196 k-points, 600-point k-mesh for the density and further k-points of its own for the field's response): 75 s on 4 vCPUs (Intel Xeon)."]}}